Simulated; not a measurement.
{"material": "amorphous Er₀.₅Mg₀.₅O₀.₉₁N₀.₂₃ on monolayer WSe₂", "family": "amorphous insulators on monolayer channels", "design": {"channel": "WSe2", "host": "Er", "guest": "Mg", "share": 0.5, "nitrogen": 0.2}, "what": "one cell of amorphous Er₀.₅Mg₀.₅O₀.₉₁N₀.₂₃", "formula": "Er26Mg26N12O47", "method": "Quenched from the melt with the learned potential PET-MAD, which also gave the vibrations, and relaxed with its cell in r²SCAN (our DFT code). The gap with vibrations is from one snapshot, so its difference from the gap at rest is noisy. A gap is at Γ. It passes over one filled level for every 20 anions, and up to as many empty ones that are spread over fewer than ten atoms. The optical permittivity is from r²SCAN in VASP.", "check_against_measurements": {"summary": "This method failed its check, against 20 barriers for holes by photoemission on MoS₂ and WS₂ of one or more layers. A change of insulator was 1.31 eV off (root mean square), where 0.5 was allowed and predicting no change gives 1.28. The values were 1.0 eV off, and the worst, one each of TiO₂ and ZnO, 2.5 eV. Three changes of channel on silica were 0.95 eV off, against 0.57. Six conduction edges by internal photoemission were from 0.4 eV too low to 1.4 eV too high. These figures are from before hydrogen was tethered to the anions in the melt. The channel's gap, which the barrier for electrons subtracts, is unchecked, as are the density, the permittivity and the bonds.", "properties": {}}, "known_limit": "Where our DFT code holds a lanthanide's 4f shell in the core, it uses pslibrary's PAW files with an added f projector. That projector was set by agreement with VASP, so a repeat in VASP isn't wholly independent.", "caveats": ["The learned potential treated Er as Y. DFT has Er with its 4f shell in the core, so the edges leave out any 4f levels.", "By our own rule, a cell is partly crystallised if its cations' strongest Bragg peak is over half a perfect crystal's. Glassy ones have 0.15 to 0.4 of it, and some lie between.", "The hybrid's gaps of these glasses can miss those of real films by about 2 eV either way. Silica's is 9.9 eV against a measured 8.9 (Afanas'ev and Stesmans, 2000)."], "quench_ps": 13.8, "partly_crystallised": false, "density_g_cm3": 6.449, "optical_permittivity_zz": 3.907, "gap_ev": {"r2scan": 2.483, "hse06": 3.241, "dielectric_dependent_pbe0": 4.004, "dielectric_dependent_pbe0_with_vibrations": 3.882}, "cations": {"Er": {"anions_around": 5.654, "median_bond_angstrom": 2.261}, "Mg": {"anions_around": 4.308, "median_bond_angstrom": 2.037}}, "largest_force_left_ev_angstrom": 0.029, "structure_from_learned_potential": {"lattice_angstrom": [[11.602, 0.0, 0.0], [0.0, 11.602, 0.0], [0.0, 0.0, 11.602]], "sites_fractional": [["O", 0.2364, 0.5575, 0.3898], ["O", 0.2857, 0.9938, 0.2237], ["O", 0.4261, 0.9379, 0.4454], ["Er", 0.0553, 0.1478, 0.0977], ["O", 0.3743, 0.4181, 0.6431], ["Mg", 0.1299, 0.3992, 0.0191], ["Er", 0.3117, 0.7377, 0.7964], ["O", 0.2255, 0.5085, 0.11], ["Mg", 0.9849, 0.9222, 0.9679], ["Mg", 0.0579, 0.4727, 0.7408], ["Mg", 0.5975, 0.5711, 0.8499], ["O", 0.8015, 0.1663, 0.7826], ["N", 0.5376, 0.4652, 0.4127], ["N", 0.4745, 0.1841, 0.2133], ["O", 0.6304, 0.298, 0.6807], ["Mg", 0.7783, 0.9898, 0.33], ["Er", 0.7191, 0.1485, 0.6086], ["Mg", 0.6523, 0.4162, 0.5624], ["O", 0.6006, 0.7266, 0.4159], ["Mg", 0.8186, 0.7559, 0.9259], ["O", 0.6665, 0.1778, 0.0075], ["Er", 0.6088, 0.0522, 0.139], ["Er", 0.0599, 0.6606, 0.0389], ["Er", 0.8832, 0.2297, 0.3637], ["O", 0.7559, 0.372, 0.2151], ["O", 0.3907, 0.7932, 0.9615], ["O", 0.4189, 0.5743, 0.8372], ["Mg", 0.3461, 0.8632, 0.3085], ["Er", 0.4256, 0.6332, 0.4155], ["Mg", 0.4673, 0.2755, 0.6753], ["N", 0.8929, 0.4101, 0.7494], ["O", 0.0255, 0.1433, 0.2838], ["Er", 0.2356, 0.9011, 0.0397], ["O", 0.7038, 0.0177, 0.4726], ["N", 0.1482, 0.3651, 0.8493], ["O", 0.6215, 0.546, 0.6825], ["Mg", 0.7408, 0.0626, 0.8997], ["N", 0.4324, 0.2181, 0.8345], ["Er", 0.9793, 0.229, 0.8098], ["N", 0.686, 0.438, 0.9438], ["O", 0.9239, 0.2404, 0.0022], ["Er", 0.377, 0.636, 0.0856], ["N", 0.261, 0.2937, 0.3858], ["O", 0.21, 0.7377, 0.1223], ["O", 0.756, 0.1352, 0.2357], ["Mg", 0.335, 0.1224, 0.1252], ["Er", 0.5966, 0.8813, 0.5272], ["Er", 0.2447, 0.1997, 0.8806], ["Er", 0.1315, 0.2089, 0.5415], ["O", 0.6075, 0.9888, 0.7012], ["O", 0.6881, 0.8904, 0.2215], ["O", 0.5995, 0.9639, 0.9597], ["Mg", 0.2877, 0.4611, 0.7888], ["O", 0.8365, 0.9205, 0.8728], ["Er", 0.9116, 0.4953, 0.235], ["Er", 0.9365, 0.8379, 0.5492], ["O", 0.0794, 0.0641, 0.9135], ["O", 0.2013, 0.0498, 0.4677], ["Mg", 0.7862, 0.2546, 0.0953], ["Mg", 0.7401, 0.3353, 0.7972], ["O", 0.5813, 0.6797, 0.0824], ["O", 0.34, 0.0451, 0.9792], ["Mg", 0.1435, 0.981, 0.7735], ["Mg", 0.5611, 0.8003, 0.9706], ["Er", 0.0961, 0.9694, 0.3148], ["Er", 0.8643, 0.778, 0.2301], ["Mg", 0.389, 0.372, 0.48], ["O", 0.7905, 0.5085, 0.5145], ["N", 0.355, 0.7036, 0.6002], ["O", 0.1017, 0.4269, 0.573], ["O", 0.7627, 0.8, 0.6226], ["Mg", 0.045, 0.7275, 0.7638], ["O", 0.9233, 0.6418, 0.8586], ["Er", 0.5305, 0.3048, 0.9752], ["Mg", 0.5856, 0.7552, 0.2426], ["O", 0.0969, 0.8695, 0.6555], ["O", 0.0143, 0.6524, 0.2339], ["Mg", 0.9244, 0.4033, 0.5545], ["O", 0.3147, 0.9324, 0.747], ["O", 0.1993, 0.8086, 0.3933], ["O", 0.4735, 0.4416, 0.1077], ["Mg", 0.6865, 0.5822, 0.4064], ["Mg", 0.8748, 0.4817, 0.9162], ["O", 0.1759, 0.6042, 0.7591], ["N", 0.9231, 0.8968, 0.3653], ["Er", 0.6007, 0.2931, 0.334], ["N", 0.2196, 0.2497, 0.0809], ["Er", 0.367, 0.1227, 0.3848], ["O", 0.1219, 0.8158, 0.8982], ["O", 0.9761, 0.4851, 0.0551], ["O", 0.6677, 0.7308, 0.8555], ["O", 0.0654, 0.9587, 0.1208], ["O", 0.916, 0.7831, 0.0539], ["Er", 0.2729, 0.8919, 0.5574], ["Er", 0.6471, 0.5124, 0.1217], ["Mg", 0.4575, 0.5655, 0.6645], ["Er", 0.8092, 0.6099, 0.6745], ["O", 0.7275, 0.2769, 0.4651], ["Er", 0.1666, 0.6188, 0.5601], ["O", 0.9424, 0.2167, 0.5461], ["Mg", 0.7114, 0.8702, 0.7645], ["O", 0.1431, 0.1456, 0.7147], ["O", 0.7592, 0.6167, 0.2533], ["Mg", 0.1816, 0.677, 0.2794], ["Mg", 0.1425, 0.4184, 0.4044], ["Er", 0.4619, 0.0238, 0.8339], ["O", 0.4778, 0.223, 0.5008], ["N", 0.9837, 0.6633, 0.6044], ["Er", 0.3164, 0.3643, 0.2027], ["N", 0.413, 0.7185, 0.2517], ["O", 0.9794, 0.3919, 0.3693]]}, "structure_after_r2scan": {"lattice_angstrom": [[11.361, 0.109, 0.031], [0.109, 11.667, -0.103], [0.031, -0.103, 11.465]], "sites_fractional": [["O", 0.237, 0.5569, 0.3907], ["O", 0.2966, 0.9922, 0.219], ["O", 0.4262, 0.9419, 0.4461], ["Er", 0.06, 0.146, 0.0913], ["O", 0.3796, 0.4137, 0.6478], ["Mg", 0.1137, 0.3939, 0.023], ["Er", 0.3087, 0.7415, 0.7946], ["O", 0.2175, 0.505, 0.1135], ["Mg", 0.9844, 0.923, 0.9659], ["Mg", 0.0562, 0.4754, 0.7413], ["Mg", 0.5963, 0.57, 0.8701], ["O", 0.808, 0.1694, 0.7853], ["N", 0.5375, 0.4654, 0.4107], ["N", 0.479, 0.1902, 0.1922], ["O", 0.6362, 0.2901, 0.6707], ["Mg", 0.777, 0.9881, 0.3464], ["Er", 0.757, 0.1624, 0.5995], ["Mg", 0.6546, 0.4168, 0.5618], ["O", 0.5936, 0.7287, 0.4227], ["Mg", 0.819, 0.756, 0.9298], ["O", 0.6869, 0.1734, 0.0168], ["Er", 0.6206, 0.0552, 0.1439], ["Er", 0.0571, 0.6582, 0.0397], ["Er", 0.8812, 0.2401, 0.3448], ["O", 0.7645, 0.3697, 0.2141], ["O", 0.3917, 0.7968, 0.9584], ["O", 0.415, 0.5786, 0.8459], ["Mg", 0.3538, 0.8606, 0.3068], ["Er", 0.4236, 0.6317, 0.4158], ["Mg", 0.473, 0.268, 0.6785], ["N", 0.8895, 0.4138, 0.7447], ["O", 0.0217, 0.1399, 0.2753], ["Er", 0.2386, 0.8932, 0.0436], ["O", 0.7191, 0.0099, 0.5009], ["N", 0.1488, 0.3711, 0.8508], ["O", 0.6269, 0.5328, 0.6997], ["Mg", 0.7374, 0.0603, 0.8924], ["N", 0.4407, 0.211, 0.8433], ["Er", 0.9844, 0.2345, 0.8139], ["N", 0.6916, 0.4251, 0.9589], ["O", 0.9499, 0.2695, 0.0034], ["Er", 0.3746, 0.6291, 0.0767], ["N", 0.2614, 0.2908, 0.3824], ["O", 0.2104, 0.73, 0.1158], ["O", 0.7359, 0.1333, 0.2712], ["Mg", 0.3364, 0.1191, 0.1147], ["Er", 0.593, 0.8841, 0.5355], ["Er", 0.2481, 0.2074, 0.8765], ["Er", 0.1318, 0.211, 0.5386], ["O", 0.5882, 0.9633, 0.7122], ["O", 0.688, 0.8887, 0.2265], ["O", 0.5925, 0.9663, 0.9691], ["Mg", 0.2883, 0.4654, 0.7955], ["O", 0.8339, 0.9154, 0.8698], ["Er", 0.9074, 0.5043, 0.2386], ["Er", 0.9309, 0.8367, 0.55], ["O", 0.0565, 0.0715, 0.9067], ["O", 0.2009, 0.0525, 0.4641], ["Mg", 0.7918, 0.2979, 0.0565], ["Mg", 0.7328, 0.3436, 0.7932], ["O", 0.581, 0.6645, 0.0686], ["O", 0.3107, 0.0433, 0.9665], ["Mg", 0.1421, 0.9862, 0.7744], ["Mg", 0.562, 0.8009, 0.9749], ["Er", 0.094, 0.9702, 0.3121], ["Er", 0.864, 0.7801, 0.2327], ["Mg", 0.3898, 0.3711, 0.4792], ["O", 0.7904, 0.5149, 0.5144], ["N", 0.3535, 0.7018, 0.6], ["O", 0.1036, 0.4254, 0.572], ["O", 0.7585, 0.7898, 0.6198], ["Mg", 0.0433, 0.7332, 0.7632], ["O", 0.9271, 0.642, 0.8603], ["Er", 0.5317, 0.2876, 0.9948], ["Mg", 0.5909, 0.7483, 0.244], ["O", 0.0889, 0.8785, 0.6525], ["O", 0.0122, 0.6553, 0.2347], ["Mg", 0.9231, 0.4045, 0.5489], ["O", 0.3119, 0.9287, 0.7403], ["O", 0.2032, 0.8141, 0.3858], ["O", 0.4652, 0.4396, 0.102], ["Mg", 0.6828, 0.5861, 0.4103], ["Mg", 0.874, 0.4861, 0.9137], ["O", 0.1757, 0.6073, 0.7598], ["N", 0.9274, 0.8941, 0.3665], ["Er", 0.6, 0.2813, 0.3399], ["N", 0.2197, 0.2496, 0.0781], ["Er", 0.3623, 0.1194, 0.3773], ["O", 0.1247, 0.8201, 0.8959], ["O", 0.9643, 0.4957, 0.0592], ["O", 0.6699, 0.726, 0.8574], ["O", 0.0703, 0.9595, 0.1179], ["O", 0.9172, 0.7876, 0.0574], ["Er", 0.2682, 0.8915, 0.5535], ["Er", 0.6371, 0.5052, 0.135], ["Mg", 0.4612, 0.5629, 0.6704], ["Er", 0.8091, 0.6103, 0.6756], ["O", 0.7373, 0.2888, 0.4634], ["Er", 0.1666, 0.6126, 0.5635], ["O", 0.9426, 0.215, 0.5354], ["Mg", 0.7081, 0.8598, 0.7644], ["O", 0.1489, 0.1524, 0.7132], ["O", 0.7502, 0.6224, 0.2534], ["Mg", 0.1836, 0.6756, 0.2772], ["Mg", 0.1433, 0.419, 0.4017], ["Er", 0.4536, 0.0139, 0.8395], ["O", 0.482, 0.2201, 0.4844], ["N", 0.9848, 0.6652, 0.6027], ["Er", 0.3135, 0.3636, 0.1979], ["N", 0.4149, 0.7091, 0.2462], ["O", 0.9803, 0.3965, 0.3637]]}, "run_times": ["r²SCAN and HSE06 on the channel in our DFT code, 2 runs (3 to 12 atoms): 24 to 45 s each on 16 vCPUs (AMD EPYC, Intel Xeon).", "melt, quench and vibrations of the glass with PET-MAD, 6 runs (111 atoms): 1,550 to 1,617 s each on 4 vCPUs (AMD EPYC).", "r²SCAN relaxation of the glass in our DFT code, 6 runs (111 atoms): 179 to 303 s each on 16 vCPUs (AMD EPYC, Intel Xeon).", "levels of the glass in our DFT code, once with HSE06 and twice with dielectric-dependent PBE0, 6 runs (111 atoms): 250 to 359 s each on 16 vCPUs (AMD EPYC).", "melt and quench of the film with PET-MAD, 16 runs (144 atoms): 1,059 to 2,500 s each on 4 vCPUs (AMD EPYC, Intel Xeon).", "relaxation of the sheet on the film with PET-MAD and D3, 16 runs (180 atoms): 201 to 595 s each on 4 vCPUs (AMD EPYC, Intel Xeon).", "r²SCAN+rVV10 relaxation of the stack in our DFT code, 16 runs (180 atoms): 109 to 325 s each on 16 vCPUs (AMD EPYC, Intel Xeon)."]}